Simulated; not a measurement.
{"formula": "CuF", "space_group": "F-43m", "property": "relaxed structure and ground state", "method": {"name": "r²SCAN0", "program": "dft", "in_general": "The crystal is relaxed with density functional theory in a plane-wave PAW code, using r²SCAN0, a hybrid of r²SCAN with a quarter of exact exchange, with spin. DFT starts from a learned potential's guess (PET-MAD or PET-OMat) where that lies near the starting structure, and from the starting structure too where the guess goes far. A few collinear magnetic orders are tried wherever a moment survives, and the relaxation keeps the starting symmetry unless such an order lowers it. All this is at 0 K, for perfectly ordered crystals, without zero-point energy, spin–orbit coupling, a Hubbard U or long-range dispersion forces. Here r²SCAN relaxes each crystal first and searches its magnetic orders. r²SCAN0 then relaxes it again on a coarser k-mesh, and its energy is corrected to the usual mesh by the change that r²SCAN shows between the two. In HSE06, where we tested it, that leaves an error of about 2 meV per atom in an insulator, and up to 20 in a metal. Where both functionals give a crystal no moments and a gap of over 0.15 eV, and r²SCAN shows that the coarser mesh displaces its structure, that is corrected in the same way.", "caveats": ["This zinc-blende CuF rests on an early report, and its existence is doubted."]}, "values": {"volume_Å3_per_atom": 13.79, "density_g_per_cm3": 4.97, "formation_energy_eV_per_atom": -1.188, "band_gap_eV": 1.36, "least_direct_gap_eV": 1.36, "magnetic_order": "none"}, "structure": {"cell": {"a": 4.796}, "sites": [["Cu", "4a", 0, 0, 0], ["F", "4c", 0.25, 0.25, 0.25]], "relaxed_in": "r²SCAN0", "starting_structure": "a calculated one from the Materials Project", "before_relaxation": {"space_group": "F-43m", "cell": {"a": 4.847}, "sites": [["Cu", "4a", 0, 0, 0], ["F", "4c", 0.25, 0.25, 0.25]]}}, "notes_on_the_results": {"notes": ["Relaxed CuF: space group F-43m, 2 atoms in the primitive cell, 13.79 Å³ per atom, 4.97 g/cm³", "Neighbours: Cu has 4 F at 2.08 Å [CuF₄ tetrahedron]. F has 4 Cu at 2.08 Å. The shortest Cu–Cu distance is 3.39 Å.", "Formation energy: −1.188 eV per atom, from fcc Cu (space group Fm-3m) and F₂ molecules.", "Magnetism: no moments. No lower state with moments came from a search in r²SCAN, or from a start with high spins in r²SCAN0.", "r²SCAN0 began from r²SCAN's result, and ran on a coarser k-mesh. r²SCAN makes this crystal a metal, unlike r²SCAN0, so it can't correct the energy for that mesh, which may leave it off by up to about 20 meV per atom.", "r²SCAN had relaxed the crystal to 13.65 Å³ per atom.", "Band gap (r²SCAN0): 1.36 eV, direct, at Γ. On this structure r²SCAN has no gap."]}, "run_times": {"this_calculation": ["The learned potential PET-MAD, first guess at the structure, which DFT may not use (2 atoms): 13 s on 4 vCPUs (Intel Xeon).", "r²SCAN single point, 9 runs: from 1 s (2 atoms, 9×9×9 k-mesh, light settings) to 12 s (4 atoms, 432 k-points, spin-polarised, light settings) on 4 vCPUs, summing to 40 s.", "r²SCAN relaxation, 2 runs (2 atoms): 8 s (20×20×20 k-mesh, 2 steps) and 89 s (15×15×15 k-mesh, spin-polarised, 4 steps) on 4 vCPUs.", "r²SCAN0 single point, 5 runs (2 atoms): from 5 s (8×8×8 k-mesh) to 38 s (12×12×12 k-mesh, spin-polarised) on 16 vCPUs, summing to 1.9 min.", "PBEsol+U single point (2 atoms, 5×5×5 k-mesh, spin-polarised): 1 s on 4 vCPUs (AMD EPYC).", "r²SCAN0 relaxation (2 atoms, 12×12×12 k-mesh, 4 steps): 3.1 min on 16 vCPUs (Intel Xeon).", "r²SCAN single point with band energies (2 atoms, 12×12×12 k-mesh, bands at 232 k-points): 5 s on 4 vCPUs (Intel Xeon).", "r²SCAN0 single point with band energies (2 atoms, 8×8×8 k-mesh, bands at 4 k-points): 16 s on 16 vCPUs (AMD EPYC).", "Together these used 94 vCPU-minutes."]}}